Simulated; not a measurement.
{"formula": "Zr3Pd12Al", "space_group": "P4/mmm", "property": "plasma frequency and Fermi velocity", "method": {"name": "r²SCAN", "program": "The DFT code and BoltzTraP2 26.3.1", "known_error": "In our tests on 28 metals, its plasma frequencies missed the measured ones by 13% in the median and were mostly too high, most of all in the magnets Fe and FeSn, at 1.7 and 2.6 times the measured."}, "notes": ["BoltzTraP2 interpolated the bands from 3750 irreducible k-points. The sums over the Fermi surface are at 300 K, without spin–orbit coupling. The plasma frequency is Drude's, unscreened. All electrons are taken to have one mean free path λ, which isn't calculated. Correlations that make electrons heavier are left out."], "structure": {"cell": {"a": 3.978, "c": 15.786}, "sites": [["Zr", "1a", 0, 0, 0], ["Zr", "2g", 0, 0, 0.2576], ["Pd", "1c", 0.5, 0.5, 0], ["Pd", "1d", 0.5, 0.5, 0.5], ["Pd", "2h", 0.5, 0.5, 0.2529], ["Pd", "4i", 0, 0.5, 0.1264], ["Pd", "4i", 0, 0.5, 0.3802], ["Al", "1b", 0, 0, 0.5]], "relaxed_in": "r²SCAN", "starting_structure": "a calculated one from the Alexandria database"}, "values": {"plasma_frequency_eV": 2.51, "rms_fermi_velocity_1e5_m_per_s": 5.57, "resistivity_times_mean_free_path_1e-16_ohm_m2": 46.2, "lowest_plasma_frequency_eV": 1.68, "highest_plasma_frequency_eV": 2.84, "resistivity_times_mean_free_path_along_best_axis_1e-16_ohm_m2": 36.2, "resistivity_times_mean_free_path_along_worst_axis_1e-16_ohm_m2": 103}, "ground_state": {"method": "r²SCAN", "program": "dft", "energy_above_hull_meV_per_atom": 0, "magnetic_order": "none"}, "notes_on_the_results": {"notes": ["The plasma frequency is 2.84 eV in the ab plane and 1.68 along c, with a root mean square of 2.51. On their own k-mesh, these sums have 0.12 states per eV and atom at the Fermi level.", "The resistivity times λ is 36.2 × 10⁻¹⁶ Ω m² in the ab plane and 103 along c, with a harmonic mean of 46.2."]}, "run_times": {"this_property": ["r²SCAN single point with band energies, 18 runs (16 atoms, 196 k-points): from 8 s (bands at 44 k-points) to 46 s (bands at 625 k-points) on 16 vCPUs, summing to 9.5 min.", "BoltzTraP2, band interpolation and Boltzmann transport, 5 runs (16 atoms, 9 bands): from 5 s (44 irreducible k-points) to 15 s (1,356 irreducible k-points) on 4 vCPUs (Intel Xeon), summing to 41 s.", "BoltzTraP2, band interpolation and Boltzmann transport (16 atoms, 9 bands, 3,750 irreducible k-points): 71 s on 32 vCPUs (AMD EPYC).", "Together these used 3.2 vCPU-hours."]}}